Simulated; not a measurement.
{"formula": "Cs2YNpS4", "space_group": "P2/m", "property": "altermagnetism and spin splitting", "method": {"name": "r²SCAN+rVV10", "program": "dft", "known_error": "Its classing of a given order agreed with a second analysis for all 137 antiferromagnets in our tests, so it is as sure as the calculated order and structure."}, "notes": ["These values belong to the calculated collinear order, which may well not be the real one, and another order would have others.", "The values leave out spin–orbit coupling.", "The remaining notes are on the crystal's structure and ground state.", "A partly filled 5f shell has several states in r²SCAN, and a calculation can end in one that is up to 0.1 eV per atom above the lowest, with another gap and another ranking of the magnetic orders.", "The moments on neptunium are the spins alone, without the orbital moment, which opposes the spin and is usually as large or larger. The real moments on neptunium, and their order, may be quite different, or they may vanish.", "r²SCAN puts the filled 5f levels of neptunium too high and the empty ones too low, so the real gap may be much wider than r²SCAN's.", "With spin–orbit coupling a gap in r²SCAN+rVV10 is usually too narrow, so it needn't be nearer the real one than the gap without.", "r²SCAN+rVV10 can choose the wrong magnetic order, or give one to a crystal that really has none."], "values": {"is_altermagnet": false, "largest_spin_moment_within_a_sphere_μB": 3.62}, "structure": {"cell": {"a": 7.147, "b": 4.127, "c": 8.359, "beta": 106.53}, "sites": [["Cs", "1a", 0, 0, 0], ["Cs", "1e", 0.5, 0.5, 0], ["Y", "1f", 0, 0.5, 0.5], ["Np", "1g", 0.5, 0, 0.5], ["S", "2m", 0.2223, 0, 0.6835], ["S", "2n", 0.2659, 0.5, 0.3154]], "relaxed_in": "r²SCAN+rVV10", "starting_structure": "a calculated one from the Alexandria database"}, "ground_state": {"method": "r²SCAN+rVV10", "program": "dft", "energy_above_hull_meV_per_atom": 5, "magnetic_order": "antiferromagnetic"}, "notes_on_the_results": {"notes": ["In the calculated order, spins are opposed in all of the Np–Np pairs at 4.13 Å. The real crystal's pattern can be another.", "It isn't an altermagnet, since a translation takes one spin's atoms to the other's, which makes the two spins' bands the same at every k-point. None of the orders that were searched is one."]}}